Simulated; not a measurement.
{"formula": "CsPbInBr4", "space_group": "I4mm", "property": "Bader charges", "method": {"name": "r²SCAN+rVV10, with Bader's analysis of the density", "program": "our DFT code", "known_error": "In our tests on over 100 crystals, our DFT code's and VASP's mean charges of an element differed by 0.01 e in the median, and by about 0.3 e at most, in perchlorates, where our DFT code's match a calculation with all the electrons."}, "notes": ["Sites are numbered by element in the order of the structure's list, and are given only where an element's atoms differ by 0.05 e or more.", "A Bader charge is not an oxidation state: in a salt it's usually smaller, and in an alloy it also counts how the atoms share the space.", "Our own script averages the atoms' charges, and gives any maximum of the density on a bond between two like atoms of a non-metal or metalloid to those atoms.", "The values leave out spin–orbit coupling.", "The remaining notes are on the crystal's structure and ground state.", "Without spin–orbit coupling, the gap in r²SCAN+rVV10 of a halide of Tl or Pb is typically about 10% too narrow.", "With spin–orbit coupling a gap in r²SCAN+rVV10 is usually too narrow, so it needn't be nearer the real one than the gap without."], "structure": {"cell": {"a": 5.847, "c": 17.094}, "sites": [["Cs", "2a", 0, 0, 0], ["Pb", "2a", 0, 0, 0.3661], ["In", "2a", 0, 0, 0.7216], ["Br", "2a", 0, 0, 0.1998], ["Br", "2a", 0, 0, 0.553], ["Br", "4b", 0, 0.5, 0.3653]], "relaxed_in": "r²SCAN+rVV10", "starting_structure": "a calculated one from the Alexandria database"}, "values": {"mean_charges_e": {"Cs": 0.86, "Pb": 1.17, "In": 0.76, "Br": -0.7}, "charges_of_unlike_sites_e": {"Br1": -0.7, "Br2": -0.73, "Br3": -0.68}, "mean_basin_volumes_Å3": {"Cs": 41.3, "Pb": 23.9, "In": 38.8, "Br": 43.3}}, "ground_state": {"method": "r²SCAN+rVV10", "program": "our DFT code", "energy_above_hull_meV_per_atom": 106, "magnetic_order": "none"}, "notes_on_the_results": {"notes": ["The basins leave out 5% of the cell, where the density is under 0.001 electrons per bohr³."]}, "run_times": {"this_property": ["Our DFT code, r²SCAN+rVV10 single point with Bader charges (7 atoms, 147 k-points): 20 s on 4 vCPUs (Intel Xeon)."]}}